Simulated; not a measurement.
{"material": "amorphous Al₀.₆Ca₀.₄O₁.₃ on GaN", "family": "amorphous insulators on GaN and silicon carbide", "design": {"channel": "GaN", "host": "Al", "guest": "Ca", "share": 0.4, "nitrogen": 0}, "what": "one cell of amorphous Al₀.₆Ca₀.₄O₁.₃", "formula": "Al30Ca20O65", "method": "Quenched from the melt with the learned potential PET-MAD, which also gave the vibrations, and relaxed with its cell in r²SCAN (our DFT code). The gap with vibrations is from one snapshot, so its difference from the gap at rest is noisy. A gap is at Γ. It passes over one filled level for every 20 anions, and up to as many empty ones that are spread over fewer than ten atoms. Our DFT code is version 0.2.0, and VASP is version 6.6.1, in our patched build r10. PET-MAD gives forces in two ways, as the gradient of its energy and by a quicker direct prediction, which needn't agree with it. This cell was quenched with the gradient, and the glasses in the method's own check against measurements with the direct forces. The optical permittivity is from r²SCAN in VASP.", "check_against_measurements": {"summary": "Barriers for holes were compared with 18 photoemission values from three groups, mostly of simple oxides on GaN. A change of insulator within one group's values was 0.63 eV off, against 1.03 eV for predicting no change, but among the metal oxides alone it was hardly better than predicting no change. Barriers for electrons failed the same check (1.6 eV off, no better than no change), and oxynitrides, the interface's own dipole and the other properties are unchecked.", "properties": {"barrier for holes": {"bar": "missed, with an error in a change of 0.63 eV, where 0.5 was allowed and predicting no change gives 1.03", "least_change_taken_as_resolved": "0.65 eV"}}, "failed": {"barrier for electrons": "an error in a change of 1.63 eV, against a bar of 0.50 and 1.60 for predicting no change"}}, "known_limit": "Against 12 measured cases on GaN and SiC, ten of this method's conduction edges were within about 0.8 eV, as often high as low. MgO's was about 3 eV too low, and that of an oxide of Al and Ti 1.5 eV too high. So a change in the barrier for electrons between insulators was no better than predicting none.", "caveats": ["By our own rule, a cell is partly crystallised if its cations' strongest Bragg peak is over half a perfect crystal's. Glassy ones have 0.15 to 0.4 of it, and some lie between.", "The hybrid's gaps of these glasses can miss those of real films by about 2 eV either way. Silica's is 9.9 eV against a measured 8.9 (Afanas'ev and Stesmans, 2000), and MgO's barriers on GaN are 2.3 eV for holes and 0.1 for electrons, against a measured 1.2 and 2.8 (Supardan and colleagues, 2019)."], "quench_ps": 13.8, "partly_crystallised": false, "density_g_cm3": 2.722, "optical_permittivity_zz": 2.697, "gap_ev": {"r2scan": 4.009, "hse06": 5.009, "dielectric_dependent_pbe0": 6.87, "dielectric_dependent_pbe0_with_vibrations": 6.518}, "cations": {"Al": {"anions_around": 4.033, "median_bond_angstrom": 1.758}, "Ca": {"anions_around": 5.55, "median_bond_angstrom": 2.373}}, "largest_force_left_ev_angstrom": 0.035, "structure_from_learned_potential": {"lattice_angstrom": [[11.762, 0.0, 0.0], [0.0, 11.762, 0.0], [0.0, 0.0, 11.762]], "sites_fractional": [["O", 0.0748, 0.6355, 0.9613], ["Al", 0.6485, 0.891, 0.3797], ["O", 0.9599, 0.3657, 0.9522], ["O", 0.3963, 0.2429, 0.5428], ["Al", 0.7343, 0.1405, 0.7421], ["O", 0.996, 0.8149, 0.041], ["Ca", 0.2965, 0.7814, 0.2245], ["Ca", 0.7231, 0.9417, 0.9219], ["Al", 0.5979, 0.5463, 0.4957], ["Ca", 0.6989, 0.2914, 0.5283], ["O", 0.7486, 0.771, 0.3835], ["Al", 0.7379, 0.7115, 0.0008], ["O", 0.1779, 0.1937, 0.2552], ["Ca", 0.5863, 0.6844, 0.2183], ["O", 0.6068, 0.173, 0.1124], ["Ca", 0.1649, 0.4359, 0.6945], ["Al", 0.8731, 0.978, 0.3521], ["Al", 0.6143, 0.2213, 0.9701], ["O", 0.5185, 0.6021, 0.3838], ["Ca", 0.2324, 0.716, 0.8447], ["O", 0.3014, 0.6534, 0.4059], ["O", 0.132, 0.6801, 0.2088], ["Ca", 0.5064, 0.0142, 0.1747], ["O", 0.6872, 0.3484, 0.9518], ["O", 0.5037, 0.9704, 0.7381], ["Ca", 0.4385, 0.1817, 0.7335], ["O", 0.223, 0.2758, 0.9011], ["O", 0.9403, 0.6153, 0.7879], ["Ca", 0.8384, 0.4533, 0.8353], ["O", 0.8169, 0.2596, 0.7181], ["O", 0.7013, 0.1311, 0.8849], ["Al", 0.3882, 0.5561, 0.3212], ["O", 0.8032, 0.4194, 0.1487], ["O", 0.949, 0.2352, 0.1394], ["O", 0.3776, 0.4118, 0.3111], ["O", 0.886, 0.7038, 0.5761], ["O", 0.4235, 0.147, 0.2968], ["Al", 0.6964, 0.457, 0.0507], ["Ca", 0.5307, 0.3118, 0.2526], ["O", 0.0438, 0.4574, 0.1595], ["Ca", 0.8404, 0.4323, 0.3373], ["Al", 0.4433, 0.5257, 0.0657], ["Al", 0.9361, 0.3785, 0.0979], ["O", 0.0856, 0.0717, 0.8725], ["Al", 0.2041, 0.0563, 0.5925], ["Al", 0.9921, 0.1223, 0.4686], ["Ca", 0.2255, 0.9803, 0.0201], ["O", 0.5495, 0.4245, 0.5567], ["O", 0.9143, 0.9917, 0.493], ["O", 0.6994, 0.2927, 0.3454], ["O", 0.9233, 0.6144, 0.3042], ["Al", 0.112, 0.7274, 0.0707], ["O", 0.6218, 0.1424, 0.6366], ["O", 0.1229, 0.493, 0.38], ["Al", 0.154, 0.1888, 0.8033], ["Al", 0.9678, 0.7254, 0.8906], ["O", 0.4751, 0.2238, 0.914], ["O", 0.5307, 0.855, 0.2972], ["O", 0.5718, 0.4832, 0.1286], ["O", 0.6108, 0.7892, 0.9767], ["Al", 0.0473, 0.1461, 0.208], ["Al", 0.9704, 0.5982, 0.6443], ["O", 0.755, 0.987, 0.7158], ["Al", 0.3473, 0.2574, 0.9828], ["Al", 0.9406, 0.3029, 0.6439], ["O", 0.4029, 0.3842, 0.7403], ["O", 0.2407, 0.5251, 0.8365], ["O", 0.3973, 0.7601, 0.7016], ["O", 0.2412, 0.7903, 0.0346], ["Ca", 0.4496, 0.0824, 0.4684], ["O", 0.9169, 0.8734, 0.254], ["Ca", 0.7701, 0.1694, 0.2124], ["O", 0.7613, 0.717, 0.1493], ["Al", 0.6193, 0.9878, 0.6465], ["Al", 0.0599, 0.563, 0.2639], ["O", 0.2866, 0.456, 0.5441], ["Ca", 0.547, 0.7037, 0.8146], ["Ca", 0.2401, 0.3122, 0.3988], ["O", 0.2648, 0.9175, 0.8179], ["O", 0.7417, 0.5331, 0.4591], ["Al", 0.2989, 0.116, 0.2188], ["O", 0.7335, 0.5695, 0.96], ["Al", 0.8513, 0.7362, 0.2643], ["Al", 0.4103, 0.383, 0.5897], ["O", 0.0616, 0.2707, 0.7217], ["Al", 0.2008, 0.5674, 0.4825], ["O", 0.9175, 0.2448, 0.5095], ["Al", 0.1209, 0.9498, 0.7894], ["O", 0.8271, 0.7807, 0.9041], ["O", 0.3114, 0.968, 0.2014], ["O", 0.5911, 0.9263, 0.5144], ["O", 0.1396, 0.1372, 0.486], ["Al", 0.3728, 0.4662, 0.8599], ["O", 0.8385, 0.0168, 0.0585], ["O", 0.4565, 0.5759, 0.9216], ["Al", 0.9485, 0.9333, 0.1123], ["O", 0.3274, 0.965, 0.5725], ["O", 0.09, 0.9791, 0.6486], ["O", 0.9369, 0.4507, 0.6397], ["O", 0.3987, 0.617, 0.1789], ["Ca", 0.9278, 0.162, 0.9572], ["O", 0.9529, 0.1043, 0.3187], ["O", 0.328, 0.1472, 0.076], ["Al", 0.3699, 0.9071, 0.7106], ["O", 0.6246, 0.6741, 0.5774], ["O", 0.7281, 0.0039, 0.3242], ["Al", 0.7622, 0.6761, 0.5051], ["O", 0.2551, 0.1332, 0.7112], ["O", 0.0646, 0.0277, 0.1213], ["O", 0.0469, 0.8239, 0.8072], ["Ca", 0.1367, 0.4523, 0.9819], ["O", 0.3596, 0.4082, 0.0119], ["Ca", 0.4478, 0.7579, 0.5113], ["Ca", 0.9216, 0.8819, 0.6491], ["O", 0.1147, 0.6047, 0.5993]]}, "structure_after_r2scan": {"lattice_angstrom": [[11.732, 0.24, 0.008], [0.24, 11.607, -0.045], [0.008, -0.045, 11.882]], "sites_fractional": [["O", 0.0803, 0.6333, 0.9615], ["Al", 0.6497, 0.8959, 0.3815], ["O", 0.959, 0.3634, 0.9514], ["O", 0.4002, 0.2412, 0.5434], ["Al", 0.7397, 0.1402, 0.7413], ["O", 0.9916, 0.8121, 0.0414], ["Ca", 0.2823, 0.7869, 0.2323], ["Ca", 0.7224, 0.9444, 0.9225], ["Al", 0.598, 0.5469, 0.4897], ["Ca", 0.7025, 0.287, 0.5223], ["O", 0.7494, 0.7715, 0.3839], ["Al", 0.7348, 0.7163, 0.0063], ["O", 0.172, 0.199, 0.2515], ["Ca", 0.5795, 0.691, 0.2172], ["O", 0.6063, 0.1739, 0.1089], ["Ca", 0.1659, 0.4372, 0.6907], ["Al", 0.8775, 0.9755, 0.3555], ["Al", 0.6183, 0.2228, 0.9689], ["O", 0.5158, 0.6059, 0.3806], ["Ca", 0.2443, 0.7127, 0.8563], ["O", 0.2952, 0.6576, 0.4092], ["O", 0.1285, 0.6768, 0.2091], ["Ca", 0.5035, 0.0137, 0.1658], ["O", 0.6873, 0.3508, 0.9513], ["O", 0.5051, 0.975, 0.7383], ["Ca", 0.4407, 0.1819, 0.7313], ["O", 0.2298, 0.2723, 0.8959], ["O", 0.9428, 0.613, 0.7912], ["Ca", 0.8363, 0.4529, 0.8321], ["O", 0.8236, 0.256, 0.7167], ["O", 0.7131, 0.1342, 0.8846], ["Al", 0.3852, 0.5614, 0.3219], ["O", 0.8022, 0.4372, 0.1411], ["O", 0.9398, 0.2389, 0.1433], ["O", 0.3771, 0.416, 0.3077], ["O", 0.8782, 0.7041, 0.5811], ["O", 0.418, 0.1531, 0.2952], ["Al", 0.6906, 0.4638, 0.0462], ["Ca", 0.53, 0.3124, 0.2493], ["O", 0.0453, 0.4545, 0.1557], ["Ca", 0.839, 0.429, 0.3293], ["Al", 0.4342, 0.5293, 0.0685], ["Al", 0.9342, 0.3824, 0.0952], ["O", 0.0856, 0.0753, 0.8719], ["Al", 0.2076, 0.0462, 0.5944], ["Al", 0.0009, 0.1167, 0.466], ["Ca", 0.225, 0.9809, 0.0209], ["O", 0.5517, 0.4244, 0.5501], ["O", 0.9252, 0.9871, 0.4922], ["O", 0.7007, 0.294, 0.3395], ["O", 0.9238, 0.6103, 0.3054], ["Al", 0.1109, 0.7243, 0.0724], ["O", 0.6257, 0.1462, 0.6408], ["O", 0.128, 0.4895, 0.3776], ["Al", 0.1574, 0.1869, 0.8009], ["Al", 0.969, 0.7252, 0.893], ["O", 0.4802, 0.2207, 0.9116], ["O", 0.5344, 0.8676, 0.2956], ["O", 0.5662, 0.4865, 0.1261], ["O", 0.6071, 0.802, 0.9871], ["Al", 0.0432, 0.1474, 0.2076], ["Al", 0.9652, 0.597, 0.6469], ["O", 0.7578, 0.9836, 0.7152], ["Al", 0.3517, 0.2546, 0.9807], ["Al", 0.9436, 0.3014, 0.6418], ["O", 0.4129, 0.387, 0.7386], ["O", 0.2389, 0.5213, 0.8328], ["O", 0.4076, 0.7566, 0.7141], ["O", 0.2372, 0.7905, 0.0407], ["Ca", 0.44, 0.0748, 0.4618], ["O", 0.9173, 0.8698, 0.254], ["Ca", 0.7682, 0.161, 0.2112], ["O", 0.7588, 0.7141, 0.152], ["Al", 0.621, 0.9901, 0.6468], ["Al", 0.0611, 0.558, 0.2627], ["O", 0.2891, 0.4577, 0.5437], ["Ca", 0.5548, 0.6975, 0.8306], ["Ca", 0.248, 0.3133, 0.3952], ["O", 0.2657, 0.9141, 0.8238], ["O", 0.7428, 0.5315, 0.4549], ["Al", 0.2966, 0.1207, 0.2162], ["O", 0.7139, 0.5777, 0.9518], ["Al", 0.8495, 0.734, 0.2652], ["Al", 0.4155, 0.3835, 0.5886], ["O", 0.0686, 0.2725, 0.7162], ["Al", 0.1979, 0.5681, 0.4814], ["O", 0.9245, 0.2426, 0.5081], ["Al", 0.1205, 0.9478, 0.7925], ["O", 0.8243, 0.7784, 0.9091], ["O", 0.3091, 0.9707, 0.2022], ["O", 0.5905, 0.9315, 0.5149], ["O", 0.1495, 0.1235, 0.4815], ["Al", 0.3735, 0.4654, 0.8594], ["O", 0.8331, 0.0176, 0.064], ["O", 0.4424, 0.5826, 0.9265], ["Al", 0.946, 0.9322, 0.1151], ["O", 0.3313, 0.9491, 0.5757], ["O", 0.0933, 0.9761, 0.6523], ["O", 0.9296, 0.4507, 0.6403], ["O", 0.392, 0.6236, 0.182], ["Ca", 0.9227, 0.161, 0.9601], ["O", 0.956, 0.1005, 0.3189], ["O", 0.332, 0.1459, 0.0748], ["Al", 0.3744, 0.9056, 0.7192], ["O", 0.6219, 0.675, 0.5718], ["O", 0.7321, 0.0071, 0.3326], ["Al", 0.7599, 0.6753, 0.5037], ["O", 0.26, 0.1241, 0.7105], ["O", 0.06, 0.0278, 0.1188], ["O", 0.0441, 0.8255, 0.8111], ["Ca", 0.1353, 0.4474, 0.9767], ["O", 0.3596, 0.4076, 0.0107], ["Ca", 0.4426, 0.7606, 0.5221], ["Ca", 0.9261, 0.8803, 0.6479], ["O", 0.1071, 0.6035, 0.5957]]}, "run_times": ["r²SCAN and HSE06 on the channel's crystal in our DFT code (4 atoms): 11 s on 16 vCPUs (Intel Xeon).", "melt and quench of the insulator on the channel with PET-MAD, 10 runs (299 atoms): 815 to 3,025 s each on 16 vCPUs (AMD EPYC, Intel Xeon).", "r²SCAN relaxation of the stack in our DFT code, 10 runs (389 atoms): 316 to 1,166 s each on 16 vCPUs (AMD EPYC, Intel Xeon).", "melt, quench and vibrations of the glass with PET-MAD, on its energy's gradient, 6 runs (115 atoms): 3,771 to 4,023 s each on 4 vCPUs (AMD EPYC).", "r²SCAN relaxation of the glass in our DFT code, 6 runs (115 atoms): 104 to 429 s each on 16 vCPUs (AMD EPYC, Intel Xeon).", "levels of the glass in our DFT code, once with HSE06 and twice with dielectric-dependent PBE0, 6 runs (115 atoms): 161 to 285 s each on 16 vCPUs (AMD EPYC, Intel Xeon)."]}